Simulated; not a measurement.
{"film": "amorphous In–Ga–Zn oxide (In:Ga:Zn = 10:1:1)", "defect": "an oxygen vacancy", "method": "Plane-wave PAW DFT in VASP 6.6.1, with the potentials In_d, Ga_d_GW, Zn, O and H, at 450 eV, in a periodic amorphous cell of about 72 metal atoms, made self-consistent at the one k-point (¼, ¼, ¼). Each run begins with a rough one in PBEsol, which in a charged cell gives a BRMIX warning, as it starts from neutral atoms. Every run is a single point at a structure that r²SCAN relaxed in our DFT code, in a cell that a learned potential had quenched. A defect's structure is a minimum from a search about one site. It needn't be the lowest there, nor its charge the stable one. The cell has one defect for about 100 O, and a uniform background cancels any charge. Its O are matched to the perfect film's by the least movement, which also names any vacant site, and a distance from the defect is from the nearest of that site and its H. r²SCAN and LAK are meta-GGAs, and HSE06 is a screened hybrid. A quadrupole coupling, as NMR sees it, is C_Q = eQV_zz/h, where V_zz is the largest principal value in size of the electric field gradient at the nucleus, with the atoms at rest and no spin. η is that tensor's asymmetry, from 0 to 1, and near 1 the sign of C_Q means little. Q is 2.85783 for ²H, −25.58 for ¹⁷O, 772 for ¹¹⁵In, 107 for ⁷¹Ga and 122 for ⁶⁷Zn, in mb (Pyykkö, Mol. Phys. 116, 1328, 2018), the last good to 8%. The cores are frozen, so their polarisation is left out. The atoms described are any H, any hydroxyl's O, the nearest metal to any H on metal and, where electrons are trapped, the nearby metal or pair of metals whose spheres gain most s electrons in r²SCAN. Beside an H, those must also match the metals that hold the electrons in our DFT code. If that leaves no O or no metal, the most changed one is added, which is that within 4 Å whose 1s level the defect moves most, up or down. In, Ga and Zn count as bonded to O within 2.65, 2.35 and 2.5 Å, and to H within 2.45, 2.2 and 2.25, and H to O within 1.3.", "film's_making": "The film is modelled by 7 cubic, periodic and stoichiometric cells of 177 atoms, with no surface and no hydrogen of their own. A learned potential cooled each from a melt, at 30 K/ps from 1,900 to 700 K, at no pressure. Most compositions were cooled more slowly, but those like this one then tend to crystallise. 1 more of this film's cells was dropped for beginning to crystallise. r²SCAN relaxed the cells to zero pressure, though a cube keeps a shear stress of about 1 GPa, and aged them: it put a vacancy (neutral, and +2) or a proton at each O, or a hydride beside each metal atom, relaxed, undid that and relaxed again, and kept any form that was over 0.04 eV lower with no O–O or metal–metal bond. A wider search can still find lower ones. A sputtered or ALD film isn't made so, and its structure may differ.", "known_errors": "Against PySCF's r²SCAN with all electrons in 11 small molecules, the gradients at In, Ga and Zn were on average 10 to 12% too small with the usual potentials, and 2 to 4% with semicore ones, which free the next s and p shells. With either they were about 4% too small at O, and 3% too large at H. In four cells of amorphous InGaZnO₄, semicore potentials raised In's by 10%, Ga's by 9% and Zn's by 4%. No value here is corrected for that. In five defects' cells with the usual potentials, a cutoff of 600 eV or four k-points moved an element's in r²SCAN by under 1% on average. No larger cell was tried, and no second code has repeated a film.", "lab_check": "Against seven measured couplings of Zn, Ga and O in crystalline oxides and hydroxides, r²SCAN's median miss was 20%, which misses our bar of 15%, LAK's 20% and HSE06's 18%. r²SCAN's were 20 to 26% too small at three Ga, 43% at the one Zn, and up to 17% too large at three O. With semicore potentials, which we tried afterwards, its median miss was 18%. We found none at In or H, or in a film.", "series": "Quadrupole couplings: oxygen vacancies in amorphous In–Ga–Zn oxide (In:Ga:Zn = 10:1:1)", "cell": {"name": "cell 5, site 95", "atoms_with_no_defect": "In60 Ga6 Zn6 O105", "side_Å": 13.35, "film's_density_g/cm³": 6.57}, "charge": "+2", "metals_about_the_vacant_site_in_the_perfect_film": "In3Ga", "atoms_within_4_Å_of_the_defect_or_described_below,_by_their_numbers_in_this_cell,_xyz_in_Å": "the vacant site: 0.00 0.00 0.00; O 115: 1.04 1.34 0.68; O 100: 0.19 -0.22 -1.90; Ga 60: 1.06 1.17 -1.17; In 25: -1.71 -1.00 -1.26; In 58: -0.88 1.57 1.66; O 170: -2.72 -0.47 0.67; O 91: -1.80 2.21 -0.07; In 4: 0.98 -2.67 0.48; O 148: -0.67 -2.81 -0.75; O 102: 2.40 -1.88 -0.77; O 104: -0.94 0.04 3.09; O 72: -0.37 -2.51 2.13; O 171: 2.93 0.99 -1.24; O 82: 2.30 -1.39 2.00; In 38: 3.40 -0.49 0.39; O 168: 0.56 2.69 -2.14; In 31: -2.21 -1.57 2.45; In 50: 0.81 -1.09 3.42; Zn 66: 2.78 2.33 0.79; O 150: -3.13 0.27 -2.02", "about_this_form": ["A wider search in r²SCAN has since found a lower form at this site and charge.", "The film doesn't go back once this defect is undone, so its changes include a lasting rearrangement."], "nuclei": [{"nucleus": "¹⁷O of atom 171", "is": "the most changed O within 4 Å", "neighbours_(and_how_many_O_each_metal_has)": "Ga at 1.88 Å (4 O), In at 2.10 Å (6 O), In at 2.25 Å (5 O), Zn at 2.44 Å (5 O)", "from_the_defect_Å": 3.33, "in_the_perfect_film": "Ga at 1.87 Å (4 O), Zn at 2.07 Å (5 O), In at 2.18 Å (5 O), In at 2.18 Å (6 O)", "moved_from_there_Å": 0.51, "in_the_perfect_film_in_r²SCAN": {"C_Q_MHz": 3.13, "η": 0.34}, "C_Q_MHz": {"r²SCAN": 4.27, "LAK": 4.02, "HSE06": 4.47}, "η": {"r²SCAN": 0.39, "LAK": 0.35, "HSE06": 0.41}}, {"nucleus": "¹¹⁵In of atom 50", "is": "the most changed metal within 4 Å", "neighbours": "O at 2.05, 2.09, 2.11, 2.16 and 2.24 Å; nearest metal In at 3.13 Å", "from_the_defect_Å": 3.68, "in_the_perfect_film": "O at 2.01, 2.11, 2.11, 2.26 and 2.31 Å; nearest metal In at 3.13 Å", "moved_from_there_Å": 0.2, "in_the_perfect_film_in_r²SCAN": {"C_Q_MHz": -326, "η": 0.68}, "C_Q_MHz": {"r²SCAN": 272, "LAK": 269, "HSE06": 284}, "η": {"r²SCAN": 0.64, "LAK": 0.64, "HSE06": 0.65}}], "other_atoms_within_4_Å": {"columns": "the atom (and its neighbours), its distance from the defect in Å, C_Q in MHz in the perfect film in r²SCAN, the same here in r²SCAN, LAK and HSE06, and η here in r²SCAN", "rows": ["O 115 (InGaZn) 1.82 3.66 4.16 3.87 4.35 0.19", "O 100 (In2Ga) 1.92 5.05 5.96 5.53 6.22 0.18", "Ga 60 (4 O) 1.97 -8.8 -14.6 -14.6 -15.2 0.90", "In 25 (6 O) 2.35 -312 -249 -248 -264 0.93", "In 58 (5 O) 2.45 213 -189 -189 -199 0.91", "O 170 (In4) 2.84 1.54 1.71 1.67 1.76 0.43", "O 91 (In3) 2.85 5.57 5.55 5.07 5.88 0.46", "In 4 (5 O, was 6 O) 2.88 252 348 345 364 0.05", "O 148 (In4) 2.99 1.50 -2.16 1.99 -2.32 0.98", "O 102 (In3) 3.15 4.29 5.38 5.00 5.65 0.52", "O 104 (In4) 3.23 3.09 2.49 2.30 2.63 0.65", "O 72 (In4) 3.31 2.82 -2.65 -2.49 -2.79 0.35", "O 82 (In4) 3.36 3.06 -3.08 -2.84 -3.29 0.76", "In 38 (5 O) 3.46 -157 -210 -207 -222 0.55", "O 168 (In3Ga, was In2Ga) 3.49 -2.93 3.18 2.96 3.31 0.12", "In 31 (5 O) 3.66 160 223 220 234 0.49", "Zn 66 (5 O) 3.71 14.2 13.8 14.1 14.0 0.19", "O 150 (In3) 3.73 5.03 5.24 4.80 5.54 0.20"]}, "run_times": ["r²SCAN ground state, with core levels and field gradients, in VASP, 2 runs (176 to 177 atoms): 446 to 831 s each on 16 vCPUs (AMD EPYC).", "LAK ground state, with core levels and field gradients, in VASP (176 atoms): 1,038 s on 16 vCPUs (AMD EPYC).", "HSE06 ground state, with core levels and field gradients, in VASP (176 atoms): 4,692 s on 16 vCPUs (AMD EPYC)."]}